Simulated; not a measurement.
{"formula": "Ca8RhAg2", "space_group": "C2/m", "property": "plasma frequency and Fermi velocity", "method": {"name": "r²SCAN", "program": "The DFT code and BoltzTraP2 26.3.1", "known_error": "In our tests on 28 metals, its plasma frequencies missed the measured ones by 13% in the median and were mostly too high, most of all in the magnets Fe and FeSn, at 1.7 and 2.6 times the measured."}, "notes": ["BoltzTraP2 interpolated the bands from 3542 irreducible k-points. The sums over the Fermi surface are at 300 K, without spin–orbit coupling. The plasma frequency is Drude's, unscreened. All electrons are taken to have one mean free path λ, which isn't calculated. Correlations that make electrons heavier are left out."], "values": {"plasma_frequency_eV": 3.13, "rms_fermi_velocity_1e5_m_per_s": 4.04, "resistivity_times_mean_free_path_1e-16_ohm_m2": 21.9, "lowest_plasma_frequency_eV": 2.89, "highest_plasma_frequency_eV": 3.54, "resistivity_times_mean_free_path_along_best_axis_1e-16_ohm_m2": 18.0, "resistivity_times_mean_free_path_along_worst_axis_1e-16_ohm_m2": 24.7}, "structure": {"cell": {"a": 22.474, "b": 4.251, "c": 7.765, "beta": 92.26}, "sites": [["Ca", "4i", 0.1029, 0, 0.521], ["Ca", "4i", 0.1223, 0, 0.0198], ["Ca", "4i", 0.2661, 0, 0.2924], ["Ca", "4i", 0.4947, 0, 0.7719], ["Rh", "2a", 0, 0, 0], ["Ag", "4i", 0.3352, 0, 0.69]], "relaxed_in": "r²SCAN", "starting_structure": "a calculated one from the Alexandria database"}, "ground_state": {"method": "r²SCAN", "program": "dft", "energy_above_hull_meV_per_atom": 57, "magnetic_order": "none"}, "notes_on_the_results": {"notes": ["The plasma frequency is 3.54 eV at 13° from c, 2.92 at 13° from the normal to the bc plane and 2.89 along b, with a root mean square of 3.13. On their own k-mesh, these sums have 0.77 states per eV and atom at the Fermi level.", "The resistivity times λ is 18.0 × 10⁻¹⁶ Ω m² at 10° from c, 24.3 at 10° from the normal to the bc plane and 24.7 along b, with a harmonic mean of 21.9."]}, "run_times": {"this_property": ["r²SCAN single point with band energies, 11 runs (11 atoms, 135 k-points): from 15 s (bands at 320 k-points) to 81 s (bands at 1,181 k-points) on 16 vCPUs, summing to 7.4 min.", "BoltzTraP2, band interpolation and Boltzmann transport, 4 runs (11 atoms, 7 bands): from 3 s (64 irreducible k-points) to 8 s (1,278 irreducible k-points) on 4 vCPUs (Intel Xeon), summing to 17 s.", "BoltzTraP2, band interpolation and Boltzmann transport (11 atoms, 7 bands, 3,542 irreducible k-points): 23 s on 32 vCPUs (Intel Xeon).", "Together these used 2.2 vCPU-hours."]}}